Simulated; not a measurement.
{"fragment": "CCHCH2CC", "formula": "C5H3", "face": "Ir(111)", "about": "Part of a network of reactions for the thermal atomic layer deposition of Ir on itself. The slab was cut from the crystal at rev-vdW-DF2's lattice (a = 3.859 Å), and is 11.1 Å thick, with its lowest 67% of atoms held. In rev-vdW-DF2's tests of this slab with Cl, CO and an adatom, a finer k-mesh than the energies' moved an energy of adsorption by up to 0.02 eV (1.0%), a wider cell (where the site was the same) by 0.05 eV (2.3%), and more held layers by 0.06 eV (2.9%), where the percentages are of those energies' mean size.", "method": "Plane-wave PAW DFT. rev-vdW-DF2 made the structures and vibrations, from starts that learned potentials proposed, and r²SCAN+rVV10, optB88-vdW and RPBE are single points on those structures. optB88-vdW is close kin to rev-vdW-DF2, so their agreement shows little, and RPBE has no dispersion, so it binds large fragments too weakly. A star marks what is adsorbed. Each fragment is alone in its cell on a clean face, where a film that grows is crowded and rough. Energies are electronic, with no zero-point energy unless they say so. The slab is Ir96, with its lowest 64 atoms held, in a cell of 1.03 nm² by 27.5 Å, with a dipole correction. Its k-mesh is 2×2 shifted for structures and 3×3 shifted for energies, which are extrapolated from a Gaussian smearing of 0.2 eV. Each energy had a search for lower electronic states. rev-vdW-DF2's also tested for a magnet, and the other methods have spin only where it found one. Free molecules and solids were relaxed in rev-vdW-DF2 too, in cells and meshes of their own, and each method has one cutoff for them and the slab. Atoms count as bonded within 1.22 times the sum of their covalent radii plus 0.1 Å, and hollows of different stacking aren't told apart. Wavenumbers are with the slab held still, so by the reduced mass the stretch of a bond to one of its atoms is too low, by up to about half where that atom is much the lighter.", "search": "The learned potential PET-MAD relaxed 112 starts, which were made by docking it at random sites. It then tried 96 changes to the lowest. Another learned potential relaxed 144 more starts. DFT relaxed 5 of the proposed structures.", "known_errors": ["Against 9 binding energies of H, O and small molecules on Ru, Rh and Ir, derived from measurements, the mean absolute error was 0.33 eV (29% of the mean size) in rev-vdW-DF2, 0.49 (43%) in r²SCAN+rVV10, 0.33 (29%) in optB88-vdW and 0.29 (25%) in RPBE. In rev-vdW-DF2, all of them were too strong. RPBE's error is mostly that of NH₃ and two alkanes, which it binds too weakly or not at all. In rev-vdW-DF2, 7 differences between them of over 0.2 eV (0.61 on average) were 25% off, and 100% had the right sign. So rev-vdW-DF2 missed our pass mark (0.2 eV and 25%, with differences under 50% off and 85% right in sign). Trends between faces are barely tested. No measured case had a halogen, a precursor or a large ligand, or was on Mo or a compound.", "A random 75 early fragments were searched again, about three times as hard and from another seed. In rev-vdW-DF2 that found a state over 0.1 eV lower (3% of a mean formation energy) in 6 of them, by at most 0.8 eV. The larger ones among them had had about 50 to 65 starts on PET-MAD, where later ones have 112."], "first_starts_that_became_something_else_on_PET-MAD": {"CCHCHCC* + H*": 1}, "formation_energy_eV": {"reaction": "5 CH4(g) → CCHCH2CC* + 8.5 H2(g)", "rev-vdW-DF2": 5.09, "r²SCAN+rVV10": 5.47, "optB88-vdW": 5.3, "RPBE": 6.83, "range": "1.74 eV, 31% of their mean size (0.38 eV without RPBE)", "signs": "agree"}, "in_rev-vdW-DF2": {"bonded": "C to 3 Ir (×2); C to 2 Ir; C to 1 Ir", "bonds_to_the_slab_Å": {"C1–Ir(s)": [1.92, 2.2, 2.24], "C2–Ir(s)": [2.1, 2.23], "C6–Ir(s)": [2.2], "C8–Ir(s)": [2.0, 2.03, 2.1]}, "own_bonds_Å": {"C1–C2": 1.35, "C2–C3": 1.49, "C3–H4": 1.1, "C3–H5": 1.11, "C3–C6": 1.53, "C6–H7": 1.09, "C6–C8": 1.43}, "bader_charge_e": -0.71, "bader_charges_e": {"C1": -0.33, "C2": -0.22, "C3": 0.1, "H4": 0.05, "H5": 0.06, "C6": -0.06, "H7": 0.06, "C8": -0.38}, "work_function_eV": {"clean": 5.75, "with_it": 4.94}, "d_band_centre_of_the_bonded_atoms_when_clean_eV": -2.13, "largest_move_of_a_slab_atom_Å": 0.16, "wavenumbers_cm-1": "158 229 259 286 326 380 405 475 512 572 657 836 859 898 965 1145 1199 1246 1325 1389 1557 2920 2973 3035", "poses_and_their_eV_above_it_on_the_structures_mesh": [["C to 3 Ir (×2); C to 2 Ir; C to 1 Ir", 0.0], ["C to 3 Ir (×2); C to 2 Ir; C to 1 Ir", 0.09], ["C to 3 Ir (×2); C to 1 Ir (×2)", 0.22]], "structure_Å": "C1 0.00 0.00 1.43; C2 1.21 -0.51 1.75; C3 2.20 -0.87 2.80; H4 1.74 -1.57 3.52; H5 2.47 0.05 3.37; C6 3.42 -1.53 2.16; H7 3.76 -2.44 2.66; C8 4.37 -0.88 1.32; Ir(s) 0.31 -1.76 0.15; Ir(s) -1.20 0.70 0.11; Ir(s) 1.65 0.67 0.07; Ir(s) 3.02 -1.82 0.02; Ir(s) 5.77 -1.74 0.12; Ir(s) 4.35 0.70 0.10"}, "run_times": ["a search for a fragment's poses with the learned potential PET-MAD (104 atoms): 674 s on 16 vCPUs (AMD EPYC).", "relaxations with a learned potential, and not DFT (104 atoms): 13 s on one shared H100.", "rev-vdW-DF2 relaxation of a slab, 6 runs (96 to 104 atoms): 58 to 276 s each on 16 vCPUs (AMD EPYC, Intel Xeon).", "rev-vdW-DF2 single point on a slab, with a search for lower electronic states, 3 runs (96 to 104 atoms): 30 to 627 s each on 16 vCPUs (AMD EPYC).", "r²SCAN+rVV10 single point on a slab, with a search for lower electronic states, 2 runs (96 to 104 atoms): 206 to 299 s each on 16 vCPUs (AMD EPYC).", "optB88-vdW single point on a slab, with a search for lower electronic states, 2 runs (96 to 104 atoms): 52 to 77 s each on 16 vCPUs (AMD EPYC).", "RPBE single point on a slab, with a search for lower electronic states, 2 runs (96 to 104 atoms): 39 to 86 s each on 16 vCPUs (AMD EPYC).", "rev-vdW-DF2 force constants of an adsorbate by finite differences in the DFT code, 2 runs (104 atoms): 698 to 1,073 s each on 16 vCPUs (AMD EPYC)."]}